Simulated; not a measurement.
{"formula": "NiCo2O4", "space_group": "Imma", "property": "magnetic ground state among collinear orders", "method": {"name": "r²SCAN+U (U = 2.4 eV on Ni and 2.3 eV on Co)", "program": "dft", "known_error": "On oxides and halides with a U in our tests, it told rightly whether a magnet has a net moment or is an antiferromagnet in 158 of 184, missed measured ordered moments by 0.3 μB on average, and gave an order to 10 of 11 that really have none. Its competing phases and elements may have used any of our builds. Put on one zero, their energies agreed within 0.13 meV per atom in nine of ten, but about one magnetic run in fifty ended in another state."}, "notes": ["The moments are spins alone, and a site's is that within a sphere whose radius is about 0.4 of its atom's shortest bond.", "A label such as O2 counts that element's sites, in the structure's order.", "In our tests on oxides of divalent Mn or Ni, the gap in r²SCAN with a U was mostly too narrow, by up to 1.8 eV."], "caution": "Some of these results are doubtful; see the notes after them.", "structure": {"cell": {"a": 5.682, "b": 5.911, "c": 7.805}, "sites": [["Ni", "4e", 0, 0.25, 0.6383], ["Co", "4a", 0, 0, 0], ["Co", "4c", 0.25, 0.25, 0.25], ["O", "8h", 0, 0.0377, 0.2427], ["O", "8i", 0.2207, 0.25, 0.0058]], "relaxed_in": "r²SCAN+U (U = 2.4 eV on Ni and 2.3 eV on Co)", "starting_structure": "a calculated one from the Materials Project"}, "values": {"magnetic_order": "antiferromagnetic", "kind_of_order_is_decided_in_this_method": true, "net_moment_μB_per_formula_unit": 0.0, "site_moments_μB": {"Ni": [1.63, -1.63], "O2": [0.05, -0.05]}, "list_of_orders": [{"order": "the ground state's order (spins opposed in half of the Ni–Ni pairs at 3.34 Å and all at 3.65 Å)", "energy_meV_per_magnetic_atom": -24}, {"order": "spins opposed in all of the Ni–Ni pairs at 3.34 Å and none at 3.65 Å", "energy_meV_per_magnetic_atom": -17.6}, {"order": "spins opposed in all of the Ni–Ni pairs at 3.34 Å and half at 3.65 Å", "energy_meV_per_magnetic_atom": -12.9}, {"order": "spins opposed in half of the Ni–Ni pairs at 3.34 Å and half at 3.65 Å", "energy_meV_per_magnetic_atom": -12.3}, {"order": "parallel spins", "energy_meV_per_magnetic_atom": 0}]}, "measured": ["Measured on NiCo2O4 (spinel, Fd-3m): saturation moment per atom 0.214 μB.", "Measured on NiCo2O4 (spinel, Fd-3m): saturation moment per atom 0.179 μB.", "Measured on NiCo2O4 (spinel, Fd-3m): saturation moment per atom 0.214 μB (0 K)."], "ground_state": {"method": "r²SCAN+U", "program": "dft", "energy_above_hull_meV_per_atom": 20}, "notes_on_the_results": {"notes": ["By their coarse meshes of k-points, the list's energies can be several meV off.", "The crystal's relaxation began in space group P-1 with 14 atoms in the primitive cell, and ended within 0.03 Å of the higher symmetry of space group Imma.", "Spins are opposed in half of the Ni–Ni pairs at 3.33 Å and in all at 3.66 Å. The spins form (1 0 −1) layers 1.3 to 3.3 Å apart, two up and two down.", "This is the lowest state found from 15 collinear starts. The list's distances and energies, per Ni, are from rougher runs with fewer k-points, on the structure relaxed from parallel spins. With the two compared states relaxed and with the full k-points, this state lies 25 meV per Ni below parallel spins. The list leaves out further states, from −4.7 up.", "The electrons with a U may settle in several states, and this is the lowest that a search found in this cell. A run that starts from free atoms' orbitals, with high parallel spins, ends instead in a metal with moments of 2.9 μB. That lies 211 meV per atom above the lowest state that a search of the orbitals finds, with both on a starting guess that a learned potential had relaxed and DFT hadn't."]}}